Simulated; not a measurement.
{"property": "adsorption energy", "adsorbate": "SiMe3(OEt)", "adsorbate_name": "ethoxytrimethylsilane", "adsorbate_formula": "C5H14OSi", "surface": "Ru(0001), with a full layer of H in fcc hollows", "series": ["Adsorption of trimethylsilyl compounds, Me3SiX, on Ru(0001), with a full layer of H in fcc hollows, changing the group X", "Adsorption of SiMe3(OEt) on Ru(0001), changing how the surface is ended"], "definition": "The energy of the slab with one adsorbate, less those of the relaxed clean slab and the free adsorbate, so that a negative one means binding. It has no zero-point, thermal or spin–orbit term.", "method": "Plane-wave PAW DFT, with a dipole correction and Gaussian smearing of 0.2 eV, extrapolated to none. r²SCAN+rVV10 relaxed the slabs at a cutoff of 570 eV with a shifted 2×2 mesh, and their energies are single points with a shifted 3×3 mesh. rev-vdW-DF2 and vdW-DF2 each relaxed the lowest structure and its references again, with no search of its own (so a looser form may be lower in it) and with the slab scaled to its own lattice, at 510 eV (570 for vdW-DF2). The free adsorbate is in a box, at Γ with 0.01 eV of smearing, relaxed from a conformer that the learned potential OrbMol chose. The DFT code's cutoffs are the middle of a smooth edge, and its single points have its search for lower electronic states. The slab's runs have no spin.", "slab": "The slab was cut from the bulk crystal, with 4 atomic layers. The lowest 2 are held at the bulk's places. Its cell has 64 Ru and 16 H, and one adsorbate on one side, which is 0.99 per nm².", "search": "The learned potential PET-MAD with D3 and another learned potential proposed poses from 240 starts and 48 further moves. DFT took a few steps in 10 trials, and went on to relax 4. The search was for the whole molecule, and didn't look for its reactions, whose products may lie much lower. Starts were put in contact, so a barrier may lie between the gas and a structure here.", "known_errors": "This sort of face wasn't checked against measurements. On others r²SCAN+rVV10 mostly bound small adsorbates too strongly, with mean errors of 23% for atoms, radicals and CO on bare metals, 31% for other molecules there and 41% on bare conducting compounds. Against the RPA on its own structures, on Cu, Ru, Mo and TiN, r²SCAN+rVV10 bound molecules more strongly by 0.42 eV on average (44%, in 38 cases), and atoms and radicals by 0.45 eV (12%, in 17). rev-vdW-DF2 did so by 21% and 13%. In 70 random cases, two searches that were at least as thorough as this one differed by over 0.05 eV in five (by up to 1.2 eV, or about 50%), and in a sixth only one of them found a minimum with the molecule whole. So a lower structure is missed in a few per cent or more. In 25 cases, 1.3 to 2 times the area moved the energy by 0.02 eV on average (1%), and 0.19 at most. On ten metallic faces two more held layers moved CO's and O's energies by 0.06 eV on average (2%), and by 0.13 at most.", "adsorption_energy_eV": {"r²SCAN+rVV10": -0.6, "rev-vdW-DF2": -0.51, "vdW-DF2": -0.5}, "agreement": "The 3 functionals agree on the sign. They span 0.10 eV, or 17% of r²SCAN+rVV10's value.", "log10_of_the_desorption_rate_per_s": {"about": "Only an estimate, which takes the binding energy for the barrier. Its prefactor of 1e16 per second is assumed, and could be off by two or three powers of ten. Each 0.1 eV of error in the energy is about another, and r²SCAN+rVV10 mostly binds too strongly, so the true rate is probably higher, and may lie outside the range. A reaction may come first.", "150 °C": {"r²SCAN+rVV10": 9, "range_over_the_functionals": [9, 10]}, "300 °C": {"r²SCAN+rVV10": 11, "range_over_the_functionals": [11, 12]}}, "in_r²SCAN+rVV10": {"geometry": {"about": "A bond here is a distance within 0.4 Å of the sum of two covalent radii, or 0.3 Å with H.", "binding": "No atom of it is within bonding distance of the surface, and it has no ordinary hydrogen bond.", "pair_that_comes_nearest_to_a_bond_ang": {"adsorbate H to surface Ru": 2.94}, "height_of_its_lowest_O_over_the_outermost_Ru_ang": 3.51, "largest_move_in_the_slab_but_for_H_ang": {"Ru": 0.0}, "shortest_distance_to_its_periodic_images_ang": 4.49}, "parts_of_the_energy_eV": {"straining_the_slab": 0.0, "straining_the_adsorbate": 0.02, "between_its_periodic_images_without_the_slab": -0.01, "joining_the_two_in_those_shapes": -0.61}, "rVV10's_term_within_the_whole_eV": -0.49, "bader_charges_e": {"net_on_the_adsorbate's_atoms": -0.02}, "dipole_of_the_free_adsorbate_debye": 0.93, "work_function_clean_and_covered_eV": [5.08, 4.65], "d_band_centre_of_the_clean_site_from_the_fermi_level_eV": {"Ru": -1.82}, "structure": {"about": "In Å, from the slab's nearest atom, with z along the outward normal.", "cell_ang": [[10.788, 0.0, 0.0], [-5.394, 9.343, 0.0], [0.0, 0.0, 31.0]], "adsorbate": ["Si -2.19 1.30 3.47", "C -2.14 3.15 3.24", "H -2.84 3.66 3.90", "H -1.14 3.56 3.44", "H -2.40 3.42 2.21", "C -1.85 0.87 5.25", "H -0.86 1.21 5.58", "H -1.89 -0.21 5.41", "H -2.59 1.34 5.91", "C -3.84 0.61 2.96", "H -4.13 0.96 1.96", "H -3.83 -0.48 2.93", "H -4.63 0.92 3.65", "C 0.90 -0.70 3.06", "C 0.33 0.67 2.75", "O -1.07 0.57 2.49", "H 0.67 -1.39 2.24", "H 1.98 -0.65 3.17", "H 0.46 -1.11 3.97", "H 0.53 1.36 3.58", "H 0.81 1.09 1.86"], "nearest_atoms_of_the_slab": ["H 0.00 0.00 0.00", "H 1.34 2.36 0.01", "H -4.05 2.36 0.02", "H 1.35 -2.32 0.02", "H -5.41 0.01 0.01", "H -2.70 4.69 0.02", "H -2.71 0.00 0.02", "H -1.35 2.36 0.02", "H 2.69 0.01 0.02", "Ru 1.34 0.80 -1.02", "Ru -4.05 0.80 -1.02", "H -1.35 -2.32 0.03", "Ru -2.70 3.13 -1.02", "Ru -0.01 -1.54 -1.02", "H -4.05 -2.32 0.02", "H -0.01 4.68 0.02", "Ru -1.36 0.80 -1.01", "H -6.75 2.35 0.03", "Ru -0.01 3.13 -1.01", "Ru 2.69 -1.54 -1.01", "Ru -5.40 3.13 -1.02"]}}, "as_the_other_functionals_relaxed_it": {"rev-vdW-DF2": {"lattice_longer_by_percent": 0.5, "distance_from_its_H_to_Ru_ang": 2.97}, "vdW-DF2": {"lattice_longer_by_percent": 3.6, "distance_from_its_H_to_Ru_ang": 3.16}}, "orbital_levels_from_the_vacuum_eV": {"about": "An empty level within 1.2 eV of the vacuum is left out.", "r²SCAN+rVV10": {"free_adsorbate": {"highest_filled": -6.39}}}, "runs_below": "They are those on the slab with its adsorbate, and any that ran out of memory. The references' had like inputs, and are left out with their warnings. The first steps were stopped after six on purpose, which the DFT code can call a failure.", "run_times": ["run in the DFT code that needed more memory: 29 s on 8 vCPUs (AMD EPYC).", "relaxations with a learned potential, and not DFT (101 atoms): 34 s on one shared H100.", "search for poses with the learned potential PET-MAD-S 1.6.0 and D3 (101 atoms): 960 s on 16 vCPUs (Intel Xeon).", "r²SCAN+rVV10 first steps from several poses in the DFT code, 3 runs (101 atoms): 596 to 1,495 s each on 8 vCPUs (AMD EPYC, Intel Xeon).", "r²SCAN+rVV10 relaxation, 3 runs (101 atoms): 168 to 683 s each on 8 vCPUs (AMD EPYC, Intel Xeon).", "r²SCAN+rVV10 single point, 3 runs (101 atoms): 439 to 815 s each on 8 vCPUs (AMD EPYC, Intel Xeon).", "rev-vdW-DF2 relaxation (101 atoms): 794 s on 8 vCPUs (Intel Xeon).", "rev-vdW-DF2 single point (101 atoms): 141 s on 8 vCPUs (AMD EPYC).", "vdW-DF2 relaxation (101 atoms): 528 s on 8 vCPUs (AMD EPYC).", "vdW-DF2 single point (101 atoms): 74 s on 16 vCPUs (AMD EPYC)."]}